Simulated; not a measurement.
{"formula": "Hf3NiPdAuAl3", "space_group": "P-6", "property": "relaxed structure and formation energy", "method": {"name": "r²SCAN", "program": "our DFT code", "known_error": "On alloys and other crystals with few anions or none in our tests, it missed measured formation enthalpies by 0.05 eV per atom and volumes by 1.5% on average. Its competing phases and elements may have used any of our builds. Put on one zero, their energies agreed within 0.13 meV per atom in nine of ten, but about one magnetic run in fifty ended in another state."}, "notes": ["DFT took every step of the relaxation. No distortion of lower symmetry was looked for, except any that an order of spins or orbitals brings, so the crystal may be unstable against one.", "The values with spin–orbit coupling rest on a further run, with no atom moved. All the others leave it out. In our tests on six compounds, our DFT code and VASP differed by 0.01 eV per atom on average in the coupling's effect on the formation energy.", "The hull is built from a list of measured and predicted phases of these elements, in the same method. Most of those were relaxed by a learned potential and then loosely by DFT, which in a few left the potential's cell as it was.", "In our tests the cohesive energies of 22 transition metals missed by 0.4 eV per atom on average, and a compound carries its elements' errors in proportion.", "The states at the Fermi level are averaged over about 0.1 eV.", "Our list of phases has no other structure of this formula, so none was compared."], "caution": "Some of these results are doubtful; see the notes after them.", "values": {"formation_energy_eV_per_atom": -0.689, "energy_above_hull_meV_per_atom": 24, "cohesive_energy_eV_per_atom": 5.36, "band_gap_eV": 0.0, "states_at_fermi_level_per_eV_per_atom": 0.29, "unenhanced_sommerfeld_coefficient_mJ_per_K2_per_mol_of_atoms": 0.69, "density_g_per_cm3": 10.62, "volume_Å3_per_atom": 17.01, "magnetic_order": "none", "formation_energy_with_spin_orbit_eV_per_atom": -0.706, "band_gap_with_spin_orbit_eV": 0.0, "states_at_fermi_level_with_spin_orbit_per_eV_per_atom": 0.3, "dimensions_of_bonding": 3, "is_polar": false, "nearest_neighbours_Å": {"Ni–Al": 2.47, "Au–Al": 2.7, "Pd–Al": 2.71, "Hf–Ni": 2.75}, "neighbours": {"Hf": "1 Ni at 2.75 Å, 2 Pd at 2.77 Å, 2 Au at 2.85 Å, 6 Al (2 at 2.99, 2 at 3.04 and 2 at 3.13 Å) and 4 Hf (2 at 3.60 and 2 at 3.66 Å)", "Ni": "6 Al at 2.47 Å and 3 Hf at 2.75 Å", "Pd": "3 Al at 2.71 Å and 6 Hf at 2.77 Å", "Au": "3 Al at 2.70 Å and 6 Hf at 2.85 Å", "Al": "2 Ni at 2.47 Å, 1 Au at 2.70 Å, 1 Pd at 2.71 Å, 2 Al at 2.88 Å and 6 Hf (2 at 2.99, 2 at 3.04 and 2 at 3.13 Å)"}, "shortest_distances_of_other_pairs_Å": {"Ni–Ni": 3.66, "Pd–Pd": 3.66, "Au–Au": 3.66}, "lowest_mixture_of_other_formulas": [{"formula": "Hf3PdAu2Al3", "space_group": "P-62m", "share_of_atoms": 0.5, "formation_energy_eV_per_atom": -0.722, "structure_is_from": "Alexandria"}, {"formula": "HfNiAl", "space_group": "P-62m", "share_of_atoms": 0.25, "formation_energy_eV_per_atom": -0.674, "structure_is_from": "the Materials Project"}, {"formula": "Hf3NiPd2Al3", "space_group": "P-62m", "share_of_atoms": 0.25, "formation_energy_eV_per_atom": -0.734, "structure_is_from": "OQMD"}], "energy_above_that_mixture_meV_per_atom": 24}, "structure": {"cell": {"a": 6.953, "c": 3.656}, "sites": [["Hf", "3j", 0.0094, 0.4005, 0], ["Ni", "1a", 0, 0, 0], ["Pd", "1d", "1/3", "2/3", 0.5], ["Au", "1f", "2/3", "1/3", 0.5], ["Al", "3k", 0.2393, 0.2388, 0.5]], "relaxed_in": "r²SCAN", "before_relaxation": {"source": "a calculated one from the Open Quantum Materials Database", "space_group": "P-6", "cell": {"a": 7.067, "c": 3.583}, "sites": [["Hf", "3j", 0.0106, 0.3972, 0], ["Ni", "1a", 0, 0, 0], ["Pd", "1d", "1/3", "2/3", 0.5], ["Au", "1f", "2/3", "1/3", 0.5], ["Al", "3k", 0.2438, 0.2424, 0.5]]}}, "notes_on_the_results": {"notes": ["Started from a learned potential's guess instead, DFT relaxes the crystal into another form, which isn't clearly lower.", "The formation energy is relative to hcp Hf, ferromagnetic fcc Ni, fcc Pd (ferromagnetic in r²SCAN, unlike the real metal; the moments lower that metal by about 10 meV per Pd atom), fcc Au and fcc Al.", "No lower state came from starting with parallel spins.", "Its electrons could fill whole bands, but these overlap the next by at least 1.26 eV."]}, "run_times": {"relaxation_and_ground_state": ["The learned potential PET-OMat, first guess at the structure, which DFT may not use (9 atoms): 12 s on 4 vCPUs (Intel Xeon).", "Our DFT code, r²SCAN single point, 14 runs (9 atoms): from 13 s (243 k-points, light settings) to 33 s (832 k-points) on 4 vCPUs (AMD EPYC), summing to 4.9 min.", "Our DFT code, r²SCAN single point, 5 runs (spin-polarised, light settings): from 13 s (9 atoms, 243 k-points) to 52 s (18 atoms, 180 k-points) on 16 vCPUs (AMD EPYC), summing to 2.6 min.", "Our DFT code, r²SCAN relaxation, 2 runs (9 atoms): 9 s (270 k-points, 5 steps) and 15 s (360 k-points, 7 steps) on 16 vCPUs (AMD EPYC).", "Our DFT code, r²SCAN relaxation (9 atoms, 128 k-points, 5 steps): 21 s on 4 vCPUs (AMD EPYC).", "Our DFT code, r²SCAN single point with band energies (9 atoms, 396 k-points, bands at 192 k-points): 14 s on 16 vCPUs (AMD EPYC).", "Our DFT code, r²SCAN single point with density of states (9 atoms, 200 k-points, 1,600-point k-mesh for the density of states): 14 s on 16 vCPUs (AMD EPYC).", "Our DFT code, r²SCAN+SOC single point with density of states (9 atoms, 200 k-points, 1,600-point k-mesh for the density of states): 38 s on 16 vCPUs (AMD EPYC).", "Together these used 87 vCPU-minutes."]}}